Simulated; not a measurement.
{"formula": "Hf2Pt2AlSb", "space_group": "I-42d", "property": "Seebeck coefficient against doping and temperature", "of": {"carriers": "holes"}, "method": {"name": "Boltzmann equation at a constant relaxation time, on HSE06's bands with spin–orbit coupling, as our own script fitted them to its levels and r²SCAN's", "program": "The DFT code and BoltzTraP2 26.3.1", "known_error": "In our only tests with gaps over 1 eV in r²SCAN, on three oxides and TiCoSb, whose gaps reach 2.2 eV, it fell short of all 14 measured coefficients, typically by a third."}, "notes": ["BoltzTraP2 interpolated the bands from 177 k-points that symmetry leaves distinct, and misses further points near the edges by about 1 meV.", "In an intermetallic compound of a transition metal, HSE06 can make the gap far too wide.", "Each mass is that of one parabolic band with as many holes and the same conductivity or Seebeck coefficient.", "The values without an axis are for grains of all orientations side by side.", "While one sign of carrier conducts, the coefficient depends on how the relaxation time changes with energy, and not on its length. The second set of values has scattering in proportion to the density of states, which in doped crystals missed measurements by more, nearly always falling short, and sometimes had the wrong sign.", "The highest power factor is sought among the dopings of 10¹⁷ to 10²¹ per cm³ that give the coefficient the carriers' own sign, and leave the Fermi level within 0.5 eV of the gap.", "Doping only moves the Fermi level in the static crystal's bands, which is crude at 10²¹ per cm³. Phonon drag and polarons are left out, and whether the crystal can be so doped or so heated isn't calculated.", "The remaining notes are on the crystal's structure and ground state.", "In an intermetallic compound, boride, carbide or silicide of a transition metal, the gap in r²SCAN can be too wide as well as too narrow.", "With spin–orbit coupling a gap in r²SCAN is usually too narrow, so it needn't be nearer the real one than the gap without."], "caution": "Some of these results are doubtful; see the notes after them.", "structure": {"cell": {"a": 6.266, "c": 12.53}, "sites": [["Hf", "8c", 0, 0, 0.2455], ["Pt", "8d", 0.2393, 0.25, 0.125], ["Al", "4a", 0, 0, 0], ["Sb", "4b", 0, 0, 0.5]], "relaxed_in": "r²SCAN", "starting_structure": "a calculated one from the Open Quantum Materials Database"}, "values": {"net_doping_per_cm3": [1e+18, 1e+19, 1e+20, 1e+21], "seebeck_coefficient_microvolt_per_K": {"300 K": [569, 372, 184, 51], "600 K": [657, 459, 264, 94], "900 K": [684, 508, 312, 129]}, "seebeck_coefficient_with_scattering_by_density_of_states_microvolt_per_K": {"300 K": [520, 324, 142, 13], "600 K": [603, 405, 211, 38], "900 K": [614, 450, 254, 68]}, "seebeck_coefficient_by_axis_microvolt_per_K": {"a": {"300 K": [568, 371, 184, 52], "600 K": [658, 460, 265, 96], "900 K": [685, 509, 313, 130]}, "c": {"300 K": [570, 373, 184, 48], "600 K": [655, 457, 262, 91], "900 K": [683, 505, 309, 126]}}, "conductivity_over_relaxation_time_1e18_per_ohm_m_s": {"300 K": [0.026, 0.26, 2.6, 22], "600 K": [0.024, 0.24, 2.3, 19], "900 K": [0.02, 0.2, 1.9, 16]}, "conductivity_over_relaxation_time_by_axis_1e18_per_ohm_m_s": {"a": {"300 K": [0.027, 0.27, 2.7, 23], "600 K": [0.024, 0.24, 2.4, 20], "900 K": [0.021, 0.2, 2.0, 16]}, "c": {"300 K": [0.024, 0.24, 2.4, 20], "600 K": [0.022, 0.22, 2.2, 17], "900 K": [0.018, 0.18, 1.8, 14]}}, "undoped_seebeck_coefficient_microvolt_per_K": {"600 K": -190, "900 K": -192}, "undoped_seebeck_coefficient_with_scattering_by_density_of_states_microvolt_per_K": {"600 K": -565, "900 K": -356}, "undoped_seebeck_coefficient_by_axis_microvolt_per_K": {"a": {"600 K": -206, "900 K": -208}, "c": {"600 K": -152, "900 K": -154}}, "undoped_conductivity_over_relaxation_time_1e18_per_ohm_m_s": {"600 K": 4.1e-05, "900 K": 0.0044}, "undoped_conductivity_over_relaxation_time_by_axis_1e18_per_ohm_m_s": {"a": {"600 K": 4.3e-05, "900 K": 0.0047}, "c": {"600 K": 3.6e-05, "900 K": 0.0039}}, "undoped_carriers_of_each_sign_per_cm3": {"600 K": 720000000000000.0, "900 K": 8.8e+16}, "fermi_level_below_the_valence_band_top_eV": {"300 K": [-0.11, -0.05, 0.02, 0.18], "600 K": [-0.27, -0.15, -0.03, 0.16], "900 K": [-0.46, -0.28, -0.1, 0.12]}, "conductivity_mass_in_electron_masses": {"300 K": [1.1, 1.1, 1.1, 1.3], "600 K": [1.2, 1.2, 1.2, 1.5], "900 K": [1.4, 1.4, 1.5, 1.8]}, "seebeck_mass_in_electron_masses": {"300 K": [1.8, 1.8, 1.8, 1.7], "600 K": [1.8, 1.8, 1.8, 1.7], "900 K": [1.7, 1.7, 1.7, 1.7]}, "highest_power_factor_over_relaxation_time_1e10_W_per_m_K2_s": {"300 K": 9.3, "600 K": 21, "900 K": 29}, "doping_at_that_power_factor_per_cm3": {"300 K": 2e+20, "600 K": 4e+20, "900 K": 5e+20}, "seebeck_coefficient_at_that_power_factor_microvolt_per_K": {"300 K": 138, "600 K": 159, "900 K": 174}, "gap_of_these_bands_eV": 1.24}, "ground_state": {"method": "r²SCAN", "program": "dft", "energy_above_hull_meV_per_atom": 0, "magnetic_order": "none"}, "notes_on_the_results": {"notes": ["The bands are r²SCAN's, corrected by a fit to HSE06's own levels at 35 k-points. Near the edges the fit misses a point that is left out of it by about 3 meV, on average.", "The bands have a gap of 1.24 eV, against a gap of 1.03 eV in r²SCAN with spin–orbit coupling.", "Within 0.3 eV of their top, the valence bands have maxima at Γ (one valley, shared by 2 bands).", "The undoped crystal's own electrons and holes change the coefficient by 10 μV/K or more up to 10¹⁸ per cm³ at 900 K, and the second set's often at heavier doping and lower temperature too. Those values hang on the gap, and on giving electrons and holes the same relaxation time.", "The undoped values hang on the gap, and the coefficient above all on the assumption that electrons and holes have the same relaxation time. At 600 and 900 K they hold only for a perfect crystal, since a real one's defects can outnumber so few carriers. At 600 K the coefficient can be tens of μV/K off, since the sums count no state over 18 kT from the Fermi level. At 300 K the gap is too wide for the sums to give them."]}, "run_times": {"this_property": ["r²SCAN+SOC single point with band energies, 5 runs (12 atoms, 36 k-points): from 31 s to 66 s (both of those: bands at 43 k-points) on 16 vCPUs, summing to 3.5 min.", "r²SCAN+SOC single point with band energies, 2 runs (12 atoms, 36 k-points, bands at 5 k-points): 96 to 98 s each on 4 vCPUs (Intel Xeon).", "Gaussian-process model of a hybrid's correction to the bands, 3 runs: 2 to 3 s each on 4 vCPUs (AMD EPYC), summing to 7 s.", "HSE06+SOC single point with band energies, 4 runs (12 atoms, 16 k-points, light settings): from 1.9 min (bands at 9 k-points) to 2.4 min (bands at 6 k-points) on 32 vCPUs (Intel Xeon), summing to 9.1 min.", "BoltzTraP2, band interpolation and Boltzmann transport (12 atoms, 22 bands, 177 irreducible k-points): 8 s on 4 vCPUs (AMD EPYC).", "BoltzTraP2, band interpolation and search for valleys (12 atoms, 22 bands, 177 irreducible k-points): 3 s on 4 vCPUs (AMD EPYC).", "Together these used 6.0 vCPU-hours."]}}